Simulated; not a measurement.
{"material": "amorphous SiO₂/largely crystalline HfO₂ with an oxide layer of 75% Sc and 25% Al", "family": "dipole layers between amorphous silica and largely crystalline hafnia", "design": {"dopant": "Sc", "codopant": "Al", "share": 25}, "added_cations_1e14_per_cm2": {"Al": 1.81, "Sc": 5.44}, "method": "Learned potentials made this structure. NEP89 quenched the two films, and PET-MAD relaxed them, and then, with every mass set to 25 u, melted the middle of the stack at 5000 K, held it at 3200 K for 4.5 ps, cooled it to 1400 K in 9 ps and then to 100 K, and relaxed it. r²SCAN at 500 eV (PAW, Γ point, dipole correction) then relaxed it for up to 12 steps, towards 0.12 eV/Å. Atoms tagged 0 stayed where the potentials put them, and those tagged 2 moved as one body. The undoped stacks' and crystalline oxides' values were calculated beforehand in the DFT code, with the same PAW files. A threshold shift is the vacuum step of a blank, which is the same stack with a layer of HfO₂, less this stack's.", "check_against_measurements": "This method missed its check: for six elements, differences between mean shifts were 0.32 V off, where 0.25 was allowed and predicting no change gives 0.44. That supports a large change's direction, and not its size. The other quantities are unchecked. Measured with Al alone, in other stacks: +40 mV for each 10¹⁴/cm² (Suarez-Segovia et al., IEEE Electron Device Letters), and +0.12 V for 0.56 nm of its oxide (Zheng et al., IEEE Transactions on Electron Devices, 2022). Measured with Sc alone, in other stacks: −0.05 V for a whole film of its oxide, with fixed charge taken out (Adachi et al., ECS Transactions 11(4), 157, 2007).", "limits": "There is no silicon channel, gate metal or fixed charge, and the layer was put at the interface by hand. The potentials have no explicit long-range electrostatics. PET-MAD's energies favour large dipoles more than r²SCAN's do, so it probably exaggerates differences between layers. The slab's free faces can set its gap. The melt's height is fixed by an assumed volume for each oxide, which the added thickness mostly repeats.", "note": "This is one small glass. Its step scatters from glass to glass by 0.6 to 1.2 V, depending on the layer, so only the mean of many is a prediction. A state's shares are as the DFT code divides it among the atoms, and another division would give other shares.", "zero_of_the_shifts": "The blank only adds HfO₂ to HfO₂, which should shift nothing, yet its vacuum step lies 0.26 ± 0.05 V from that of the stack with no layer, for an unknown cause. So the zero of these shifts is unsure by about that much, and those from the blank were mostly more negative than the measured ones. This layer's mean shift is negative from the blank and positive from the stack with no layer, so the calculation doesn't show which way it moves a threshold.", "threshold_shift_of_all_cells_V": {"mean": -0.063, "standard_error": 0.067, "cells": 127, "mean_from_the_stack_with_no_layer": 0.198}, "r2SCAN": {"vacuum_step_hafnia_less_silica_eV": -1.727, "slab_gap_eV": 3.747, "highest_filled_state_shares": {"O": 0.95, "Si": 0.02, "Hf": 0.01, "Sc": 0.03, "Al": 0.0}, "lowest_empty_state_shares": {"O": 0.4, "Si": 0.0, "Hf": 0.6, "Sc": 0.0, "Al": 0.0}, "threshold_shift_V": 0.312, "largest_force_left_eV_per_angstrom": 0.087, "dopants": {"Al": {"effective_coordination_number": 4.42, "oxygen_bond_angstrom": 1.817, "share_of_its_oxygens_on_Si": 0.0, "share_of_its_oxygens_on_Hf": 0.78}, "Sc": {"effective_coordination_number": 4.31, "oxygen_bond_angstrom": 2.034, "share_of_its_oxygens_on_Si": 0.31, "share_of_its_oxygens_on_Hf": 0.65}}, "Si_O_Si_bridges": 44, "oxygens_on_one_Si": 8, "O_O_bonds": 0}, "structure_from_the_learned_potentials": {"cell_angstrom": [10.5, 10.5, 29.0], "elements": "O O O O O Si Si O Si Si Si O Si Si O O O Si O Si Si O O Si Si Si O O O O O Si O O O O O O O O Si O O O Si O O O O O O O O Si O O O Si Si O Si Si Si O Si O Si O O O O O Hf O O O Hf O Hf O O O O O O O Hf O O O Hf Hf O O O O Hf O O O O O O Hf Hf O Hf O Hf O O Hf O O Hf Hf O O Hf O Hf O Hf O Hf O Hf O O Hf O Hf O O Hf O O O O O O O Hf Hf Sc O Sc Al O O Sc O Sc O Sc O O Sc O O Al O O O", "tags": "10101100000011110010110100110001001100111010000101011100101101001011011021122222121211221221222121211111111222211122211221121112221212122121121111111111111111111111", "positions_angstrom": [[9.96, 8.047, 11.334], [6.463, 9.793, 5.419], [8.181, 8.536, 13.444], [7.145, 3.904, 5.8], [6.849, 6.059, 10.262], [9.337, 0.81, 9.143], [5.062, 9.721, 6.257], [4.737, 3.018, 6.343], [2.286, 0.317, 6.336], [1.471, 7.931, 7.605], [6.609, 5.971, 8.692], [3.157, 4.156, 8.073], [2.95, 5.623, 11.95], [9.293, 7.588, 12.782], [1.154, 8.127, 9.203], [2.536, 5.211, 10.422], [5.326, 6.929, 8.318], [5.747, 4.28, 6.534], [2.4, 7.122, 12.119], [3.699, 2.698, 7.533], [0.51, 8.882, 10.476], [4.753, 3.056, 11.312], [3.79, 0.089, 5.7], [5.359, 4.099, 12.414], [8.681, 3.822, 6.368], [6.807, 9.943, 8.686], [10.233, 10.269, 10.015], [4.252, 8.875, 12.07], [4.597, 8.189, 6.147], [6.177, 4.528, 8.085], [0.676, 4.201, 8.712], [4.048, 2.052, 10.29], [8.748, 3.639, 7.987], [8.982, 10.395, 5.48], [10.465, 7.326, 13.837], [6.184, 9.393, 10.103], [1.889, 9.407, 7.048], [8.011, 6.479, 7.971], [9.743, 2.181, 9.884], [7.738, 0.692, 9.167], [2.154, 4.053, 9.395], [4.516, 2.015, 8.752], [2.182, 9.099, 13.927], [9.978, 0.842, 7.696], [9.97, 1.032, 6.08], [5.452, 10.163, 7.796], [8.366, 7.775, 5.657], [2.472, 2.543, 10.084], [2.732, 6.909, 7.353], [1.719, 9.553, 11.375], [0.962, 0.732, 5.472], [6.206, 0.036, 12.545], [0.564, 3.273, 11.544], [2.675, 8.686, 12.464], [9.45, 2.54, 5.721], [2.49, 1.681, 7.21], [2.946, 6.83, 15.13], [7.912, 9.303, 5.998], [5.276, 9.96, 11.389], [4.193, 0.559, 10.832], [9.066, 6.73, 6.712], [7.858, 5.289, 11.291], [4.341, 6.862, 7.008], [4.889, 5.607, 6.103], [1.026, 3.592, 13.042], [9.337, 5.275, 6.03], [9.716, 3.724, 9.294], [1.344, 2.03, 13.568], [0.046, 7.358, 7.042], [2.315, 4.583, 13.013], [8.498, 6.226, 12.4], [7.828, 9.237, 7.632], [9.619, 9.449, 22.041], [1.735, 6.056, 19.565], [6.733, 8.482, 18.406], [0.232, 0.7, 21.762], [6.95, 7.699, 23.132], [5.799, 2.449, 23.571], [4.36, 2.447, 22.052], [2.991, 9.441, 23.514], [9.147, 9.571, 19.782], [0.547, 5.95, 23.577], [9.351, 4.324, 17.812], [5.8, 5.953, 23.571], [9.025, 4.683, 10.355], [9.459, 2.475, 19.879], [6.951, 4.2, 23.137], [2.99, 5.944, 23.525], [4.205, 4.067, 17.944], [0.232, 4.198, 21.765], [9.616, 2.45, 22.044], [0.226, 5.977, 18.165], [2.954, 0.698, 21.566], [5.48, 4.197, 21.756], [2.991, 2.44, 23.53], [0.281, 5.934, 16.164], [9.618, 5.95, 22.04], [1.341, 3.881, 18.346], [0.547, 2.447, 23.581], [6.288, 0.453, 18.793], [3.804, 2.395, 19.905], [6.597, 3.964, 17.941], [4.092, 7.978, 17.591], [1.217, 7.715, 15.305], [5.306, 9.594, 17.644], [1.611, 9.256, 19.592], [10.493, 0.72, 14.679], [5.481, 7.696, 21.746], [4.362, 5.946, 22.051], [2.957, 7.685, 21.566], [8.238, 2.453, 23.509], [8.106, 7.631, 19.423], [6.838, 2.547, 19.901], [4.268, 5.961, 19.69], [1.699, 7.695, 23.151], [1.698, 4.194, 23.157], [8.207, 4.199, 21.552], [8.404, 0.678, 15.021], [2.896, 7.723, 19.247], [8.207, 0.704, 21.552], [6.948, 0.7, 23.135], [9.409, 5.868, 19.918], [2.769, 0.46, 19.464], [8.238, 9.45, 23.502], [2.915, 4.336, 19.444], [8.638, 1.414, 17.658], [8.051, 0.855, 19.515], [2.955, 4.187, 21.573], [0.548, 9.447, 23.578], [4.364, 9.446, 22.043], [10.423, 2.413, 15.968], [1.7, 0.695, 23.153], [6.033, 1.902, 16.477], [0.235, 7.7, 21.757], [8.023, 4.221, 19.402], [5.8, 9.449, 23.565], [8.239, 5.953, 23.504], [1.489, 7.705, 17.592], [8.209, 7.697, 21.55], [4.135, 9.409, 19.86], [1.048, 0.869, 18.417], [5.478, 0.699, 21.75], [10.478, 2.467, 17.977], [5.388, 2.296, 18.411], [0.25, 9.296, 18.054], [7.821, 3.524, 15.474], [7.063, 9.885, 14.156], [5.507, 5.446, 18.274], [5.216, 3.732, 13.96], [5.625, 5.86, 16.518], [4.646, 7.354, 15.708], [6.939, 4.204, 12.042], [9.649, 4.362, 15.552], [3.926, 0.702, 17.863], [5.906, 3.932, 15.753], [9.491, 7.628, 18.008], [10.032, 0.363, 12.837], [0.662, 1.306, 11.61], [6.896, 5.953, 19.342], [10.312, 4.244, 13.819], [7.794, 1.876, 16.137], [4.562, 5.516, 12.139], [0.403, 9.652, 15.964], [5.722, 9.195, 15.69]]}, "structure_after_r2SCAN": {"cell_angstrom": [10.5, 10.5, 29.0], "elements": "O O O O O Si Si O Si Si Si O Si Si O O O Si O Si Si O O Si Si Si O O O O O Si O O O O O O O O Si O O O Si O O O O O O O O Si O O O Si Si O Si Si Si O Si O Si O O O O O Hf O O O Hf O Hf O O O O O O O Hf O O O Hf Hf O O O O Hf O O O O O O Hf Hf O Hf O Hf O O Hf O O Hf Hf O O Hf O Hf O Hf O Hf O Hf O O Hf O Hf O O Hf O O O O O O O Hf Hf Sc O Sc Al O O Sc O Sc O Sc O O Sc O O Al O O O", "tags": "10101100000011110010110100110001001100111010000101011100101101001011011021122222121211221221222121211111111222211122211221121112221212122121121111111111111111111111", "positions_angstrom": [[10.028, 8.099, 11.326], [6.463, 9.793, 5.419], [8.192, 8.674, 13.338], [7.145, 3.904, 5.8], [6.89, 6.114, 10.253], [9.332, 0.83, 9.14], [5.062, 9.721, 6.257], [4.737, 3.018, 6.343], [2.286, 0.317, 6.336], [1.471, 7.931, 7.605], [6.609, 5.971, 8.692], [3.157, 4.156, 8.073], [3.061, 5.722, 11.833], [9.331, 7.699, 12.767], [1.164, 8.13, 9.195], [2.572, 5.301, 10.335], [5.326, 6.929, 8.318], [5.747, 4.28, 6.534], [2.484, 7.203, 12.067], [3.699, 2.698, 7.533], [0.556, 8.934, 10.446], [4.815, 3.087, 11.298], [3.79, 0.089, 5.7], [5.425, 4.184, 12.344], [8.681, 3.822, 6.368], [6.807, 9.943, 8.686], [10.257, 10.304, 9.994], [4.357, 8.931, 12.081], [4.597, 8.189, 6.147], [6.177, 4.528, 8.085], [0.676, 4.201, 8.712], [4.084, 2.086, 10.294], [8.748, 3.639, 7.987], [8.982, 10.395, 5.48], [10.478, 7.534, 13.868], [6.205, 9.392, 10.099], [1.889, 9.407, 7.048], [8.011, 6.479, 7.971], [9.738, 2.205, 9.887], [7.734, 0.705, 9.162], [2.156, 4.084, 9.39], [4.516, 2.015, 8.752], [2.259, 9.275, 13.805], [9.978, 0.842, 7.696], [9.97, 1.032, 6.08], [5.452, 10.163, 7.796], [8.366, 7.775, 5.657], [2.508, 2.58, 10.102], [2.732, 6.909, 7.353], [1.805, 9.605, 11.274], [0.962, 0.732, 5.472], [6.284, 0.209, 12.438], [0.629, 3.415, 11.426], [2.761, 8.773, 12.378], [9.45, 2.54, 5.721], [2.49, 1.681, 7.21], [3.134, 7.118, 15.057], [7.912, 9.303, 5.998], [5.334, 10.027, 11.364], [4.208, 0.589, 10.826], [9.066, 6.73, 6.712], [7.914, 5.37, 11.281], [4.341, 6.862, 7.008], [4.889, 5.607, 6.103], [1.147, 3.74, 12.906], [9.337, 5.275, 6.03], [9.718, 3.752, 9.291], [1.452, 2.19, 13.435], [0.046, 7.358, 7.042], [2.482, 4.65, 12.888], [8.548, 6.313, 12.4], [7.828, 9.237, 7.632], [9.906, 9.819, 21.873], [2.023, 6.402, 19.433], [7.031, 8.877, 18.216], [0.519, 1.069, 21.594], [7.238, 8.068, 22.964], [6.087, 2.819, 23.404], [4.647, 2.817, 21.884], [3.278, 9.81, 23.346], [9.428, 9.928, 19.612], [0.834, 6.319, 23.409], [9.6, 4.658, 17.654], [6.087, 6.322, 23.404], [9.062, 4.746, 10.337], [9.731, 2.831, 19.713], [7.239, 4.57, 22.969], [3.277, 6.314, 23.357], [4.466, 4.421, 17.76], [0.52, 4.567, 21.597], [9.904, 2.819, 21.876], [0.502, 6.294, 18.052], [3.241, 1.067, 21.398], [5.767, 4.567, 21.588], [3.278, 2.809, 23.362], [0.574, 6.169, 16.065], [9.905, 6.319, 21.872], [1.594, 4.221, 18.23], [0.835, 2.816, 23.413], [6.535, 0.81, 18.672], [4.079, 2.762, 19.748], [6.848, 4.318, 17.793], [4.347, 8.349, 17.442], [1.379, 7.966, 15.23], [5.56, 9.965, 17.483], [1.886, 9.61, 19.448], [10.635, 0.96, 14.577], [5.768, 8.065, 21.578], [4.65, 6.315, 21.883], [3.244, 8.055, 21.398], [8.526, 2.823, 23.341], [8.369, 7.993, 19.241], [7.114, 2.906, 19.755], [4.557, 6.315, 19.512], [1.987, 8.064, 22.983], [1.985, 4.564, 22.989], [8.495, 4.569, 21.384], [8.574, 0.969, 14.909], [3.164, 8.081, 19.097], [8.494, 1.073, 21.384], [7.235, 1.07, 22.967], [9.681, 6.217, 19.762], [3.027, 0.825, 19.302], [8.526, 9.82, 23.334], [3.193, 4.689, 19.273], [8.865, 1.79, 17.507], [8.309, 1.207, 19.352], [3.242, 4.557, 21.405], [0.836, 9.817, 23.411], [4.652, 9.815, 21.875], [10.607, 2.718, 15.808], [1.987, 1.065, 22.985], [6.264, 2.226, 16.351], [0.523, 8.07, 21.589], [8.286, 4.576, 19.24], [6.087, 9.819, 23.397], [8.527, 6.323, 23.336], [1.734, 8.028, 17.465], [8.497, 8.067, 21.382], [4.406, 9.776, 19.699], [1.303, 1.222, 18.268], [5.765, 1.069, 21.582], [10.732, 2.814, 17.804], [5.656, 2.647, 18.278], [0.496, 9.636, 17.939], [8.012, 3.859, 15.318], [7.242, 10.168, 14.027], [5.776, 5.807, 18.098], [5.266, 3.911, 13.905], [5.859, 6.214, 16.344], [4.843, 7.699, 15.558], [7.013, 4.256, 12.006], [9.841, 4.701, 15.399], [4.179, 1.06, 17.713], [6.086, 4.255, 15.626], [9.751, 7.947, 17.841], [10.143, 0.501, 12.763], [0.734, 1.43, 11.489], [7.171, 6.323, 19.152], [10.49, 4.491, 13.669], [8.011, 2.22, 15.987], [4.672, 5.602, 11.969], [0.581, 9.935, 15.87], [5.922, 9.532, 15.531]]}, "run_times": ["melt and quench of 2 cells with the learned potential PET-MAD, 64 runs (164 atoms): 2,057 to 5,938 s each on 4 vCPUs (AMD EPYC, Intel Xeon).", "r²SCAN relaxation, 128 runs (164 atoms): 103 to 852 s each on 16 vCPUs (AMD EPYC, Intel Xeon).", "HSE06 single point, 4 runs (164 atoms): 403 to 654 s each on 16 vCPUs (AMD EPYC)."]}